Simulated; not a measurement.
{"formula": "LiOH", "space_group": "P4/nmm", "property": "a structure, formation energy and energy above competing phases from up to four learned potentials", "method": {"name": "a look by learned potentials, starting from the crystal as relaxed in r²SCAN+rVV10", "program": "UPET 0.3.1; MACE 0.3.16; ASE 3.30", "run_in": "the learned potential PET-MAD", "as_run": ["Learned potentials relaxed the crystal again, with its symmetry kept, so the structure and all values here come from their relaxations and not from DFT's. They give no moments and no gap. This is PET-MAD's structure."], "in_general": "Up to four learned potentials, and not DFT, relax the crystal, its elements and its likeliest competing phases: PET-MAD 1.6 and PET-OMATPES, which learned r²SCAN, and PET-OMat and MACE-MPA-0, which learned PBE. The first that suits it gives the values. None has dispersion or tells magnetic orders apart. For nine in ten dense, nonmagnetic crystals, volume was within 1% of r²SCAN's, and energy above competing phases within 25 meV per atom. ASE relaxes each structure, and our own scripts compare their energies. A gas is taken as a solid, with a fixed correction to r²SCAN's gas in the potentials that learned that functional.", "caveats": ["This crystal's bonds form no network in three dimensions. If its parts are held together only weakly, the volume can be far off, since the energy then changes little with the gaps between them and no potential has dispersion."]}, "notes": ["potential | learned from | space group | volume (Å³ per atom) | formation energy (eV per atom) | height above the lowest mixture (meV per atom) | height above the formula's lowest other listed structure (meV per atom)", "Fixed settings of the potentials' relaxations of a crystal and its competing phases, unless a run says otherwise: BFGS moves the atoms and the cell together, in steps of up to 0.15 Å, until the forces are under 0.003 eV/Å or ten energies in a row lie within 0.04 meV per atom. It stops after 300 steps, or fewer in a cell of over 20 atoms, and has then settled only if its energy moved by under 2 meV per atom in the last fifth of those steps."], "caution": "Some of these results are doubtful; see the notes after them.", "values": {"volume_in_a_learned_potential_at_its_own_relaxed_structure_in_Å³_per_atom": 8.62, "formation_energy_in_a_learned_potential_at_its_own_relaxed_structures_in_eV_per_atom": -1.647, "energy_above_competing_phases_in_a_learned_potential_at_its_own_relaxed_structures_in_meV_per_atom": -72}, "structure": {"origin_choice": 2, "cell": {"a": 3.497, "c": 4.17}, "sites": [["Li", "2a", 0.75, 0.25, 0], ["O", "2c", 0.25, 0.25, 0.2028], ["H", "2c", 0.25, 0.25, 0.4332]], "relaxed_in": "r²SCAN+rVV10", "starting_structure": "a measured one from the Crystallography Open Database"}, "notes_on_the_results": {"notes": ["Learned potentials relaxed the crystal again, with its symmetry kept, so the structure and all values here come from their relaxations and not from DFT's. They give no moments and no gap. This is PET-MAD's structure.", "Relaxed LiOH: space group P4/nmm, 6 atoms in the primitive cell, 8.62 Å³ per atom, 1.54 g/cm³", "{\"group\": \"P4/nmm\", \"origin\": 2, \"cell\": {\"a\": 3.518, \"c\": 4.179}, \"sites\": [[\"Li\", \"2a\", 0.75, 0.25, 0], [\"O\", \"2c\", 0.25, 0.25, 0.2006], [\"H\", \"2c\", 0.25, 0.25, 0.4303]]}", "Neighbours: Li has 4 O at 1.95 Å [LiO₄, with angles of 101 and 129°]. O has 1 H at 0.96 Å and 4 Li at 1.95 Å. H has 1 O at 0.96 Å, and faces 4 O at 2.93 Å (O–H···O 122°, beyond van der Waals contact). The shortest Li–Li distance is 2.49 Å.", "The strongest bonds, judged by their lengths, form layers, and the shortest contact between those is H–H at 2.55 Å. Between atoms other than H it is O–O at 3.53 Å.", "PET-MAD | r²SCAN | P4/nmm | 8.62 | −1.647 | −72 | 5", "PET-OMATPES | r²SCAN | P4/nmm | 8.47 | −1.651 | −68 | 6", "PET-OMat | PBE | P4/nmm | 9.49 | −1.566 | −69 | −9", "MACE-MPA-0 | PBE | P4/nmm | 10.78 | −1.521 | −74 | −1", "Each potential's energies are on its own scale. It relaxed the elements too, and the listed phases that were likeliest to compete: 4 compounds of other formulas and 2 other structures of this formula. In PET-MAD the energy above these competing phases is −72 meV per atom, which is the height above the mixture. The crystal lies within 5 meV per atom of the lowest other listed structure in that potential, which counts as a tie.", "In each potential, the lowest mixture is 67% LiOH·H₂O (from the Materials Project, space group C2/m) and 33% Li₂O (from the Materials Project, space group Fm-3m), by atoms. In each potential, the formula's lowest other listed structure is LiOH (from our own calculations, space group P4_2/mbc).", "In PET-OMat and MACE-MPA-0, which learned PBE, the volume is at least 10% larger than in PET-MAD and PET-OMATPES, which learned r²SCAN, where about 2% is usual. This crystal's bonds form no network in three dimensions. If its parts are held together only weakly, the volume can be far off, since the energy then changes little with the gaps between them and no potential has dispersion.", "Relaxing the crystal took 9 steps in PET-MAD, 10 steps in PET-OMATPES (from PET-MAD's result), 19 steps in PET-OMat and 26 steps in MACE-MPA-0."]}, "run_times": {"this_calculation": ["The learned potentials MACE-MPA-0, PET-MAD, PET-OMat and PET-OMATPES, relaxation in each, 13 runs: from 20 s (4 atoms) to 55 s (24 atoms) on 4 vCPUs (AMD EPYC), summing to 8.1 min."]}}